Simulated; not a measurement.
{"formula": "La3Mg", "space_group": "Pm-3m", "property": "Bader charges", "method": {"name": "r²SCAN, with Bader's analysis of the density", "program": "our DFT code", "known_error": "In our tests on over 100 crystals, our DFT code's and VASP's mean charges of an element differed by 0.01 e in the median, and by about 0.3 e at most, in perchlorates, where our DFT code's match a calculation with all the electrons."}, "notes": ["A Bader charge is not an oxidation state: in a salt it's usually smaller, and in an alloy it also counts how the atoms share the space.", "Our own script averages the atoms' charges, and gives any maximum of the density on a bond between two like atoms of a non-metal or metalloid to those atoms.", "Electrons between the atoms, as in an electride, count as an atom's unless the density has a maximum there."], "caution": "The crystal's structure or ground state is in some doubt; see the notes after the results.", "structure": {"cell": {"a": 5.131}, "sites": [["La", "3c", 0, 0.5, 0.5], ["Mg", "1a", 0, 0, 0]], "relaxed_in": "r²SCAN", "starting_structure": "a calculated one from the Materials Project"}, "values": {"mean_charges_e": {"La": 0.18, "Mg": -0.55}, "mean_basin_volumes_Å3": {"La": 35.0, "Mg": 30.0}}, "ground_state": {"method": "r²SCAN", "program": "our DFT code", "energy_above_hull_meV_per_atom": 38, "magnetic_order": "antiferromagnetic", "kind_of_order_is_decided_in_this_method": false}, "notes_on_the_results": {"notes": ["The remaining notes are on the crystal's structure and ground state.", "Another structure of this formula, one built by analogy with a form of Tb₃Mg, in space group P4/mmm, lies 33 meV per atom below the crystal.", "The magnetic order is undecided, since the lowest states are too close to rank with confidence. DFT often gives a metal weak moments that the real one lacks, so this one's may not be real."]}, "run_times": {"this_property": ["Our DFT code, r²SCAN single point with Bader charges (8 atoms, 1,024 k-points, spin-polarised): 99 s on 16 vCPUs (Intel Xeon)."]}}